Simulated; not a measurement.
{"series": "Hf on Ga in α-Ga₂O₃", "what_changes": "the dopant's concentration, and with it the shape of its ordered array", "about": "These values are gathered from the members' own records, and the series may have further members that aren't given here. A pair of members is compared in the methods that have both. The methods disagree on it if two put it in opposite orders, each by more than any stated margin, and it's otherwise too close to tell if one is within that margin. Signs are counted likewise. A percentage is null where the mean size is within the margin. Agreement between methods doesn't show that they're right.", "quantities": [{"quantity": "free electrons for each dopant, with holes negative", "methods_and_checks": ["Plane-wave PAW calculations in VASP 6.6.1 (our patched build) of ordered supercells with the undoped lattice, on r²SCAN's structures (with rVV10 in a layered host), with no spin–orbit coupling. Our own script unfolds their bands onto the host's."], "members": [{"member": "1.56% of the Ga sites (6.5×10²⁰ cm⁻³)", "r²SCAN": 1.0, "TASK": 1.0, "LAK": 1.0}, {"member": "3.12% of the Ga sites (1.3×10²¹ cm⁻³)", "HSE06": 1.0, "r²SCAN": 1.0, "TASK": 1.0, "LAK": 1.0}, {"member": "6.25% of the Ga sites (2.6×10²¹ cm⁻³)", "HSE06": 1.0, "r²SCAN": 1.0, "TASK": 1.0, "LAK": 1.0}], "agreement": {"margin": 0.15, "all methods": {"on_each_member's_sign": {"agree": 3, "disagree": 0}, "on_each_pair's_order": {"agree": 0, "disagree": 0, "too_close_to_tell": 3}}, "TASK against r²SCAN": {"on_each_member's_sign": {"agree": 3, "disagree": 0}, "on_each_pair's_order": {"agree": 0, "disagree": 0, "too_close_to_tell": 3}, "mean_difference": 0.0, "mean_absolute_difference_as_percent_of_the_mean_size": 0.0, "mean_absolute_difference_in_changes_between_members_as_percent_of_their_mean_size": null}, "LAK against r²SCAN": {"on_each_member's_sign": {"agree": 3, "disagree": 0}, "on_each_pair's_order": {"agree": 0, "disagree": 0, "too_close_to_tell": 3}, "mean_difference": 0.0, "mean_absolute_difference_as_percent_of_the_mean_size": 0.0, "mean_absolute_difference_in_changes_between_members_as_percent_of_their_mean_size": null}, "HSE06 against r²SCAN": {"on_each_member's_sign": {"agree": 2, "disagree": 0}, "on_each_pair's_order": {"agree": 0, "disagree": 0, "too_close_to_tell": 1}, "mean_difference": 0.0, "mean_absolute_difference_as_percent_of_the_mean_size": 0.0, "mean_absolute_difference_in_changes_between_members_as_percent_of_their_mean_size": null}}}, {"quantity": "the change in the gap between the host's band edges, at the undoped lattice, in eV", "methods_and_checks": ["Plane-wave PAW calculations in VASP 6.6.1 (our patched build) of ordered supercells with the undoped lattice, on r²SCAN's structures (with rVV10 in a layered host), with no spin–orbit coupling. Our own script unfolds their bands onto the host's. None of these functionals has the carriers' dynamical screening, which narrows a real doped crystal's gap, and only the hybrid has part of their exchange. The gap's narrowing by carriers missed our check: for Si in β-Ga₂O₃ and Zn in GaAs, HSE06 gave only about 12% of that inferred from measurements, and the meta-GGAs about 5%. For 11 isovalent dopants in tetrahedral hosts and In₂O₃, HSE06's change of gap, with the lattice free, always had the measured sign, and a median error of 0.02 eV, or 18% (15 to 34% in the meta-GGAs). It missed our check on the differences between one host's dopants. The array's shape matters. For 147 dopants in two shapes of cell, scaled to one concentration, r²SCAN's change of gap differed by a median of 0.012 eV (28% of it), and for one in ten by over 0.04 eV, or more than its own size. The edges are the host's own, at 0.45 of the way from Γ to X and at Γ, and each is the mean of any states that the dopant splits, at one k-point of the cell. Its own states, a split-off one or another valley may lie further into the gap."], "members": [{"member": "1.56% of the Ga sites (6.5×10²⁰ cm⁻³)", "r²SCAN": 0.049, "TASK": 0.04, "LAK": 0.05}, {"member": "3.12% of the Ga sites (1.3×10²¹ cm⁻³)", "HSE06": -0.011, "r²SCAN": 0.109, "TASK": 0.092, "LAK": 0.11}, {"member": "6.25% of the Ga sites (2.6×10²¹ cm⁻³)", "HSE06": 0.022, "r²SCAN": 0.234, "TASK": 0.197, "LAK": 0.234}], "agreement": {"margin": 0.01, "all methods": {"on_each_member's_sign": {"agree": 2, "disagree": 1}, "on_each_pair's_order": {"agree": 3, "disagree": 0}}, "TASK against r²SCAN": {"on_each_member's_sign": {"agree": 3, "disagree": 0}, "on_each_pair's_order": {"agree": 3, "disagree": 0}, "mean_difference": -0.021, "mean_absolute_difference_as_percent_of_the_mean_size": 16.1, "mean_absolute_difference_in_changes_between_members_as_percent_of_their_mean_size": 15.1}, "LAK against r²SCAN": {"on_each_member's_sign": {"agree": 3, "disagree": 0}, "on_each_pair's_order": {"agree": 3, "disagree": 0}, "mean_difference": 0.000667, "mean_absolute_difference_as_percent_of_the_mean_size": 0.5, "mean_absolute_difference_in_changes_between_members_as_percent_of_their_mean_size": 0.5}, "HSE06 against r²SCAN": {"on_each_member's_sign": {"agree": 1, "disagree": 1}, "on_each_pair's_order": {"agree": 1, "disagree": 0}, "mean_difference": -0.166, "mean_absolute_difference_as_percent_of_the_mean_size": 96.8, "mean_absolute_difference_in_changes_between_members_as_percent_of_their_mean_size": 73.6}}}, {"quantity": "the change in the gap once the lattice is free, in eV", "methods_and_checks": ["Plane-wave PAW calculations in VASP 6.6.1 (our patched build) of ordered supercells with the undoped lattice, on r²SCAN's structures (with rVV10 in a layered host), with no spin–orbit coupling. Our own script unfolds their bands onto the host's. None of these functionals has the carriers' dynamical screening, which narrows a real doped crystal's gap, and only the hybrid has part of their exchange. The gap's narrowing by carriers missed our check: for Si in β-Ga₂O₃ and Zn in GaAs, HSE06 gave only about 12% of that inferred from measurements, and the meta-GGAs about 5%. For 11 isovalent dopants in tetrahedral hosts and In₂O₃, HSE06's change of gap, with the lattice free, always had the measured sign, and a median error of 0.02 eV, or 18% (15 to 34% in the meta-GGAs). It missed our check on the differences between one host's dopants. The array's shape matters. For 147 dopants in two shapes of cell, scaled to one concentration, r²SCAN's change of gap differed by a median of 0.012 eV (28% of it), and for one in ten by over 0.04 eV, or more than its own size. The edges are the host's own, at 0.45 of the way from Γ to X and at Γ, and each is the mean of any states that the dopant splits, at one k-point of the cell. Its own states, a split-off one or another valley may lie further into the gap. To that is added the undoped host's change of gap, in r²SCAN, under the strain that would free the doped cell."], "members": [{"member": "1.56% of the Ga sites (6.5×10²⁰ cm⁻³)", "r²SCAN": -0.048, "TASK": -0.057, "LAK": -0.047}, {"member": "3.12% of the Ga sites (1.3×10²¹ cm⁻³)", "HSE06": -0.204, "r²SCAN": -0.084, "TASK": -0.101, "LAK": -0.083}, {"member": "6.25% of the Ga sites (2.6×10²¹ cm⁻³)", "HSE06": -0.365, "r²SCAN": -0.153, "TASK": -0.19, "LAK": -0.152}], "agreement": {"margin": 0.01, "all methods": {"on_each_member's_sign": {"agree": 3, "disagree": 0}, "on_each_pair's_order": {"agree": 3, "disagree": 0}}, "TASK against r²SCAN": {"on_each_member's_sign": {"agree": 3, "disagree": 0}, "on_each_pair's_order": {"agree": 3, "disagree": 0}, "mean_difference": -0.021, "mean_absolute_difference_as_percent_of_the_mean_size": 22.1, "mean_absolute_difference_in_changes_between_members_as_percent_of_their_mean_size": 26.7}, "LAK against r²SCAN": {"on_each_member's_sign": {"agree": 3, "disagree": 0}, "on_each_pair's_order": {"agree": 3, "disagree": 0}, "mean_difference": 0.001, "mean_absolute_difference_as_percent_of_the_mean_size": 1.1, "mean_absolute_difference_in_changes_between_members_as_percent_of_their_mean_size": 0.0}, "HSE06 against r²SCAN": {"on_each_member's_sign": {"agree": 2, "disagree": 0}, "on_each_pair's_order": {"agree": 1, "disagree": 0}, "mean_difference": -0.166, "mean_absolute_difference_as_percent_of_the_mean_size": 140.1, "mean_absolute_difference_in_changes_between_members_as_percent_of_their_mean_size": 133.3}}}, {"quantity": "the Fermi level's depth into the conduction band, in eV", "methods_and_checks": ["Plane-wave PAW calculations in VASP 6.6.1 (our patched build) of ordered supercells with the undoped lattice, on r²SCAN's structures (with rVV10 in a layered host), with no spin–orbit coupling. Our own script unfolds their bands onto the host's. The rise of the absorption edge, or of the Fermi level over the valence edge, missed our check: for 10 donors in oxides and GaN, HSE06's was always above the measured one, by a median of 0.24 eV, or 82%, and the meta-GGAs' by 0.23 to 0.29 eV. It had the right order in 39 of the 41 pairs of one lab's samples that differ by over 0.05 eV. Between two shapes of cell, for 120 donors and acceptors in r²SCAN, the dopant's effect on the Fermi level differed by a median of 0.006 eV (2% of its depth), and for one in ten by over 0.04 eV (9%). Its effect on the mass differed by under 4% of the mass for nine in ten."], "members": [{"member": "1.56% of the Ga sites (6.5×10²⁰ cm⁻³)", "r²SCAN": 0.871, "TASK": 0.812, "LAK": 0.852}, {"member": "3.12% of the Ga sites (1.3×10²¹ cm⁻³)", "HSE06": 1.297, "r²SCAN": 1.244, "TASK": 1.176, "LAK": 1.223}, {"member": "6.25% of the Ga sites (2.6×10²¹ cm⁻³)", "HSE06": 1.804, "r²SCAN": 1.683, "TASK": 1.609, "LAK": 1.662}], "agreement": {"margin": 0.03, "all methods": {"on_each_member's_sign": {"agree": 3, "disagree": 0}, "on_each_pair's_order": {"agree": 3, "disagree": 0}}, "TASK against r²SCAN": {"on_each_member's_sign": {"agree": 3, "disagree": 0}, "on_each_pair's_order": {"agree": 3, "disagree": 0}, "mean_difference": -0.067, "mean_absolute_difference_as_percent_of_the_mean_size": 5.3, "mean_absolute_difference_in_changes_between_members_as_percent_of_their_mean_size": 1.8}, "LAK against r²SCAN": {"on_each_member's_sign": {"agree": 3, "disagree": 0}, "on_each_pair's_order": {"agree": 3, "disagree": 0}, "mean_difference": -0.0203, "mean_absolute_difference_as_percent_of_the_mean_size": 1.6, "mean_absolute_difference_in_changes_between_members_as_percent_of_their_mean_size": 0.2}, "HSE06 against r²SCAN": {"on_each_member's_sign": {"agree": 2, "disagree": 0}, "on_each_pair's_order": {"agree": 1, "disagree": 0}, "mean_difference": 0.087, "mean_absolute_difference_as_percent_of_the_mean_size": 5.9, "mean_absolute_difference_in_changes_between_members_as_percent_of_their_mean_size": 15.5}}}, {"quantity": "the electrons' optical mass, in free electron masses", "methods_and_checks": ["Plane-wave PAW calculations in VASP 6.6.1 (our patched build) of ordered supercells with the undoped lattice, on r²SCAN's structures (with rVV10 in a layered host), with no spin–orbit coupling. Our own script unfolds their bands onto the host's. The masses missed our check against measured plasma energies: for 10 pairs of host and dopant, HSE06's median error was 32%, and the meta-GGAs' 19 to 34%. In HSE06, Mo in In₂O₃ got no mass, and counts as a miss. P in Ge was within 1%, Sn in In₂O₃ about 10% too light, C in GaAs 45% too heavy, and Nb in SrTiO₃ 65% too light. Two labs' masses for Al in ZnO themselves differ by a factor of 1.8. Between two shapes of cell, for 120 donors and acceptors in r²SCAN, the dopant's effect on the Fermi level differed by a median of 0.006 eV (2% of its depth), and for one in ten by over 0.04 eV (9%). Its effect on the mass differed by under 4% of the mass for nine in ten."], "members": [{"member": "1.56% of the Ga sites (6.5×10²⁰ cm⁻³)", "r²SCAN": 0.377, "TASK": 0.392, "LAK": 0.38}, {"member": "3.12% of the Ga sites (1.3×10²¹ cm⁻³)", "HSE06": 0.421, "r²SCAN": 0.448, "TASK": 0.458, "LAK": 0.448}, {"member": "6.25% of the Ga sites (2.6×10²¹ cm⁻³)", "HSE06": 0.525, "r²SCAN": 0.583, "TASK": 0.595, "LAK": 0.588}], "agreement": {"margin": 0.04, "all methods": {"on_each_member's_sign": {"agree": 3, "disagree": 0}, "on_each_pair's_order": {"agree": 3, "disagree": 0}}, "TASK against r²SCAN": {"on_each_member's_sign": {"agree": 3, "disagree": 0}, "on_each_pair's_order": {"agree": 3, "disagree": 0}, "mean_difference": 0.0123, "mean_absolute_difference_as_percent_of_the_mean_size": 2.6, "mean_absolute_difference_in_changes_between_members_as_percent_of_their_mean_size": 2.4}, "LAK against r²SCAN": {"on_each_member's_sign": {"agree": 3, "disagree": 0}, "on_each_pair's_order": {"agree": 3, "disagree": 0}, "mean_difference": 0.00267, "mean_absolute_difference_as_percent_of_the_mean_size": 0.6, "mean_absolute_difference_in_changes_between_members_as_percent_of_their_mean_size": 2.4}, "HSE06 against r²SCAN": {"on_each_member's_sign": {"agree": 2, "disagree": 0}, "on_each_pair's_order": {"agree": 1, "disagree": 0}, "mean_difference": -0.0425, "mean_absolute_difference_as_percent_of_the_mean_size": 8.2, "mean_absolute_difference_in_changes_between_members_as_percent_of_their_mean_size": 23.0}}}, {"quantity": "the electrons' optical mass over that of the undoped host's rigid bands with as many, less one, in %", "methods_and_checks": ["Plane-wave PAW calculations in VASP 6.6.1 (our patched build) of ordered supercells with the undoped lattice, on r²SCAN's structures (with rVV10 in a layered host), with no spin–orbit coupling. Our own script unfolds their bands onto the host's. Between two shapes of cell, for 120 donors and acceptors in r²SCAN, the dopant's effect on the Fermi level differed by a median of 0.006 eV (2% of its depth), and for one in ten by over 0.04 eV (9%). Its effect on the mass differed by under 4% of the mass for nine in ten."], "members": [{"member": "1.56% of the Ga sites (6.5×10²⁰ cm⁻³)", "r²SCAN": 1.0, "TASK": 1.0, "LAK": 1.0}, {"member": "3.12% of the Ga sites (1.3×10²¹ cm⁻³)", "HSE06": 0.0, "r²SCAN": 2.0, "TASK": 3.0, "LAK": 2.0}, {"member": "6.25% of the Ga sites (2.6×10²¹ cm⁻³)", "HSE06": 2.0, "r²SCAN": 9.0, "TASK": 10.0, "LAK": 10.0}], "agreement": {"margin": 8.0, "all methods": {"on_each_member's_sign": {"agree": 0, "disagree": 0, "too_close_to_tell": 3}, "on_each_pair's_order": {"agree": 0, "disagree": 0, "too_close_to_tell": 3}}, "TASK against r²SCAN": {"on_each_member's_sign": {"agree": 1, "disagree": 0, "too_close_to_tell": 2}, "on_each_pair's_order": {"agree": 0, "disagree": 0, "too_close_to_tell": 3}, "mean_difference": 0.667, "mean_absolute_difference_as_percent_of_the_mean_size": null, "mean_absolute_difference_in_changes_between_members_as_percent_of_their_mean_size": null}, "LAK against r²SCAN": {"on_each_member's_sign": {"agree": 1, "disagree": 0, "too_close_to_tell": 2}, "on_each_pair's_order": {"agree": 0, "disagree": 0, "too_close_to_tell": 3}, "mean_difference": 0.333, "mean_absolute_difference_as_percent_of_the_mean_size": null, "mean_absolute_difference_in_changes_between_members_as_percent_of_their_mean_size": null}, "HSE06 against r²SCAN": {"on_each_member's_sign": {"agree": 0, "disagree": 0, "too_close_to_tell": 2}, "on_each_pair's_order": {"agree": 0, "disagree": 0, "too_close_to_tell": 1}, "mean_difference": -4.5, "mean_absolute_difference_as_percent_of_the_mean_size": null, "mean_absolute_difference_in_changes_between_members_as_percent_of_their_mean_size": null}}}, {"quantity": "the lattice's mean linear strain over the dopants' density, in Å³", "methods_and_checks": ["r²SCAN in VASP 6.6.1 (our patched build): the stress of an ordered supercell, relaxed at the undoped lattice, over the host's stiffness. Against measured lattices, for 17 dopants in Si, Ge, diamond, GaAs, GaSb and two oxides, the median error in the strain over the dopants' density was 0.25 Å³, or 9%, with every sign right, which passed our check. In those oxides, Nb's in SrTiO₃ was 1% too large, and Sn's in In₂O₃ 37% too small. It has no layered host."], "members": [{"member": "1.56% of the Ga sites (6.5×10²⁰ cm⁻³)", "r²SCAN": 4.47}, {"member": "3.12% of the Ga sites (1.3×10²¹ cm⁻³)", "r²SCAN": 4.43}, {"member": "6.25% of the Ga sites (2.6×10²¹ cm⁻³)", "r²SCAN": 4.43}]}]}